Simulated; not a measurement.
{"material": "Cu(001) on LaScO₃(001) (orthorhombic perovskite structure)", "family": "metal films on oxides and halides", "design": {"metal": "Cu(001)", "substrate": "LaScO3(001)"}, "interface": "Cu(001) on LaScO₃(001) (orthorhombic perovskite structure)", "metal_structure": "fcc", "model": "A clean film on a clean face, at 0 K. It is strained to a common cell with at least six of its atoms to a layer, and never to a smaller one or a multiple of that, even where the two lattices match, so it usually meets the face at many different sites. The work of adhesion is the work to part them, or twice the metal's surface energy if that is less. The contact angle follows from it by the Young–Dupré equation.", "method": "r²SCAN+rVV10 with PAW at 450 eV, in the DFT code. The learned potential PET-MAD searched for the face's reconstruction and the film's placing, and DFT relaxed the lowest that it found, with the ceramic's lower half held and the film's outer layers rigid. There is no dipole correction. Each material's crystal and surface energy, and an insulator's band edges, were calculated once beforehand, and aren't among this design's timed runs.", "check_against_measurements": {"summary": "The work of adhesion was compared with published wetting, mostly read at second hand (Harding 1970, Ogino 1973, Li 1992, Gladkikh 2015, and others). Nearly all is of liquid drops, whose works were divided by 0.78, the median ratio of the liquids' measured tensions to the calculated surface energies. On 46 pairs, changes were 0.73 J/m² off, against 0.84 for predicting none, but changes of substrate alone were no better than predicting none, and Fe, Co and Ni on silica came out about 1 J/m² too low. So the least change is supported only for a change of metal. A single contact angle, fitted to all pairs, does better, at 0.60. Pairs that reacted in the laboratory were left out, though some are allowed here, such as Ti on MgO. The angle was not scored, and the height and the barrier are unchecked. Three pairs that were found later, on Y₂O₃ and BaTiO₃, were missed by 0.4 to 0.6 J/m², and leave those figures nearly as they are. Only 16 of the listed crystals were compared, so the rest are unchecked, as are films of Sb, Bi and compounds.", "properties": {"work of adhesion": {"bar": "missed, with an error in a change of 0.73 J/m² where at most 0.45 was allowed, and 73% of signs right where 80% were needed", "least_change_taken_as_resolved": "0.8 J/m²"}}, "failed": {"a work of adhesion's change between two substrates": "an error in a change of 0.68 J/m², against a bar of 0.45 and 0.60 for predicting no change"}}, "work_of_adhesion_J_per_m2": 1.29, "work_to_part_J_per_m2": 1.29, "work_to_part_before_sides_relax_J_per_m2": 1.65, "work_to_part_by_PET_MAD_J_per_m2": 0.94, "given_back_as_sides_relax_J_per_m2": {"film": 0.1, "ceramic": 0.27}, "contact_angle_degrees": 111, "metal_surface_energy_J_per_m2": 2.02, "ceramic_surface_energy_mean_of_both_faces_J_per_m2": 1.52, "first_layer_above_highest_ceramic_atom_angstrom": 1.69, "first_layer_to_nearest_ceramic_atom": {"Cu–O": {"least_angstrom": 1.94, "mean_angstrom": 2.53, "film_atoms": 15, "film_atoms_near_the_least": 9, "near_means_within_angstrom": 0.35}, "Cu–La": {"least_angstrom": 2.93, "mean_angstrom": 3.39, "film_atoms": 15, "film_atoms_near_the_least": 7, "near_means_within_angstrom": 0.35}, "Cu–Sc": {"least_angstrom": 2.84, "mean_angstrom": 3.38, "film_atoms": 15, "film_atoms_near_the_least": 8, "near_means_within_angstrom": 0.35}}, "in_the_top_angstrom_of_a_cell_of_the_bare_face": "3 O, 2 La and 2 Sc", "area_angstrom2": 93.2, "film_principal_strains": [0.0258, -0.0443], "angle_as_laid_between_film_shortest_in_plane_bond_and_face_shortest_repeat_degrees": 25.0, "k_mesh": [5, 2, 1], "electron_barrier_with_HSE06_edges_eV": 2.23, "ceramic_HSE06_gap_on_its_mesh_eV": 5.86, "barrier_range_over_the_middle_atoms_eV": 0.41, "barrier_definition": "The bulk's HSE06 conduction edge, lined up on the electrostatic potential at the slab's middle atoms, less the slab's r²SCAN+rVV10 Fermi level. The range is the span of those atoms' line-ups. That span is between single sites of a thin, relaxed slab, and isn't the mean's error. In 173 test designs the innermost atoms alone moved the mean by at most about 0.25 eV.", "bulk_HSE06_and_r2SCAN_edges_seconds_on_16_CPUs": 309, "crystals": ["LaScO₃ is indexed in Pnma, with a = 5.776 Å, b = 8.071 Å, c = 5.665 Å, as DFT relaxed it. It started from the Crystallography Open Database's entry 1532823, which PET-MAD relaxed first."], "structure_relaxed_by_PET_MAD": {"cell_angstrom": [[5.776, 0.0, 0.0], [0.0, 16.143, 0.0], [0.0, 0.0, 28.523]], "elements": ["O", "O", "O", "O", "O", "O", "La", "La", "Sc", "Sc", "Sc", "Sc", "La", "La", "O", "O", "O", "O", "O", "O", "O", "O", "O", "O", "O", "O", "La", "La", "Sc", "Sc", "Sc", "Sc", "La", "La", "O", "O", "O", "O", "O", "O", "O", "O", "O", "O", "O", "O", "La", "La", "Sc", "Sc", "Sc", "Sc", "La", "La", "O", "O", "O", "O", "O", "O", "O", "O", "O", "O", "O", "O", "La", "La", "Sc", "Sc", "Sc", "Sc", "La", "La", "O", "O", "O", "O", "O", "O", "Cu", "Cu", "Cu", "Cu", "Cu", "Cu", "Cu", "Cu", "Cu", "Cu", "Cu", "Cu", "Cu", "Cu", "Cu", "Cu", "Cu", "Cu", "Cu", "Cu", "Cu", "Cu", "Cu", "Cu", "Cu", "Cu", "Cu", "Cu", "Cu", "Cu", "Cu", "Cu", "Cu", "Cu", "Cu", "Cu", "Cu", "Cu", "Cu", "Cu", "Cu", "Cu", "Cu", "Cu", "Cu", "Cu", "Cu", "Cu", "Cu", "Cu", "Cu", "Cu", "Cu", "Cu", "Cu", "Cu", "Cu", "Cu", "Cu", "Cu"], "positions_angstrom": [[3.713, 4.114, 5.5], [3.713, 12.186, 5.5], [3.713, 8.003, 5.502], [3.713, 16.075, 5.502], [0.271, 2.022, 5.806], [0.271, 10.094, 5.806], [2.697, 6.058, 6.321], [2.697, 14.129, 6.321], [5.529, 0.083, 6.372], [5.529, 8.155, 6.372], [5.529, 3.96, 6.371], [5.529, 12.032, 6.371], [2.684, 2.023, 6.149], [2.684, 10.094, 6.149], [0.149, 6.058, 6.53], [0.149, 14.13, 6.53], [1.631, 3.757, 7.514], [1.631, 11.828, 7.514], [1.63, 0.295, 7.516], [1.63, 8.366, 7.516], [4.666, 3.684, 8.126], [4.666, 11.755, 8.126], [4.666, 0.357, 8.128], [4.666, 8.428, 8.128], [3.124, 6.056, 8.607], [3.124, 14.128, 8.607], [0.253, 2.021, 9.157], [0.253, 10.093, 9.157], [2.876, 16.142, 9.166], [2.876, 8.07, 9.166], [2.877, 4.042, 9.165], [2.877, 12.114, 9.165], [5.584, 6.056, 9.18], [5.584, 14.127, 9.18], [2.703, 2.02, 9.693], [2.703, 10.092, 9.693], [1.18, 4.453, 10.339], [1.18, 12.525, 10.339], [1.18, 7.654, 10.339], [1.18, 15.725, 10.339], [4.076, 4.478, 10.863], [4.052, 12.511, 10.888], [4.056, 7.668, 10.897], [4.059, 15.708, 10.872], [5.571, 2.012, 11.514], [5.578, 10.089, 11.524], [2.666, 6.028, 11.98], [2.65, 14.138, 11.96], [5.745, 16.131, 12.02], [5.775, 8.049, 12.015], [5.762, 4.047, 12.018], [5.763, 12.121, 12.006], [3.123, 2.01, 12.064], [3.139, 10.086, 12.032], [0.232, 6.056, 12.584], [0.221, 14.12, 12.551], [1.77, 3.656, 13.078], [1.732, 11.684, 13.158], [1.701, 0.375, 13.161], [1.753, 8.49, 13.168], [4.534, 3.621, 13.697], [4.616, 11.786, 13.754], [4.534, 0.342, 13.746], [4.64, 8.416, 13.764], [3.119, 6.06, 14.419], [3.057, 14.122, 14.389], [5.934, 2.029, 14.82], [5.996, 10.1, 14.783], [2.744, 0.002, 14.862], [2.852, 8.12, 14.849], [2.784, 4.009, 14.831], [2.819, 12.091, 14.825], [5.584, 6.116, 14.907], [5.546, 14.097, 14.855], [2.607, 1.995, 15.332], [2.88, 10.118, 15.333], [0.91, 4.234, 15.583], [1.014, 12.273, 15.86], [1.095, 7.941, 15.893], [0.889, 15.882, 15.849], [6.889, 14.814, 17.612], [4.413, 13.648, 17.691], [7.938, 12.591, 17.57], [5.666, 16.902, 17.556], [9.21, 15.807, 17.714], [6.876, 20.201, 17.514], [4.585, 19.111, 17.64], [8.175, 18.031, 17.387], [5.59, 22.244, 17.871], [9.191, 21.22, 17.636], [6.68, 25.404, 17.608], [4.392, 24.299, 17.616], [7.871, 23.271, 17.559], [5.623, 27.691, 17.502], [9.136, 26.501, 17.327], [8.5, 14.173, 19.429], [6.216, 13.12, 19.394], [3.85, 11.968, 19.336], [7.451, 16.414, 19.399], [5.133, 15.284, 19.43], [8.528, 19.557, 19.375], [6.306, 18.514, 19.332], [3.982, 17.462, 19.394], [7.389, 21.706, 19.434], [5.072, 20.608, 19.493], [8.52, 24.991, 19.366], [6.225, 23.9, 19.487], [3.841, 22.818, 19.458], [7.339, 27.076, 19.343], [5.035, 26.046, 19.319], [6.804, 14.733, 21.242], [4.493, 13.657, 21.242], [7.959, 12.581, 21.242], [5.648, 16.886, 21.242], [9.114, 15.81, 21.242], [6.804, 20.114, 21.242], [4.493, 19.038, 21.242], [7.959, 17.962, 21.242], [5.648, 22.267, 21.242], [9.114, 21.19, 21.242], [6.804, 25.495, 21.242], [4.493, 24.419, 21.242], [7.959, 23.343, 21.242], [5.648, 27.648, 21.242], [9.114, 26.571, 21.242], [8.536, 14.195, 23.023], [6.226, 13.119, 23.023], [3.916, 12.043, 23.023], [7.381, 16.348, 23.023], [5.071, 15.271, 23.023], [8.536, 19.576, 23.023], [6.226, 18.5, 23.023], [3.916, 17.424, 23.023], [7.381, 21.728, 23.023], [5.071, 20.652, 23.023], [8.536, 24.957, 23.023], [6.226, 23.881, 23.023], [3.916, 22.805, 23.023], [7.381, 27.11, 23.023], [5.071, 26.033, 23.023]]}, "structure_relaxed_by_DFT": {"cell_angstrom": [[5.776, 0.0, 0.0], [0.0, 16.143, 0.0], [0.0, 0.0, 28.523]], "elements": ["O", "O", "O", "O", "O", "O", "La", "La", "Sc", "Sc", "Sc", "Sc", "La", "La", "O", "O", "O", "O", "O", "O", "O", "O", "O", "O", "O", "O", "La", "La", "Sc", "Sc", "Sc", "Sc", "La", "La", "O", "O", "O", "O", "O", "O", "O", "O", "O", "O", "O", "O", "La", "La", "Sc", "Sc", "Sc", "Sc", "La", "La", "O", "O", "O", "O", "O", "O", "O", "O", "O", "O", "O", "O", "La", "La", "Sc", "Sc", "Sc", "Sc", "La", "La", "O", "O", "O", "O", "O", "O", "Cu", "Cu", "Cu", "Cu", "Cu", "Cu", "Cu", "Cu", "Cu", "Cu", "Cu", "Cu", "Cu", "Cu", "Cu", "Cu", "Cu", "Cu", "Cu", "Cu", "Cu", "Cu", "Cu", "Cu", "Cu", "Cu", "Cu", "Cu", "Cu", "Cu", "Cu", "Cu", "Cu", "Cu", "Cu", "Cu", "Cu", "Cu", "Cu", "Cu", "Cu", "Cu", "Cu", "Cu", "Cu", "Cu", "Cu", "Cu", "Cu", "Cu", "Cu", "Cu", "Cu", "Cu", "Cu", "Cu", "Cu", "Cu", "Cu", "Cu"], "positions_angstrom": [[3.713, 4.114, 5.5], [3.713, 12.186, 5.5], [3.713, 8.003, 5.502], [3.713, 16.075, 5.502], [0.271, 2.022, 5.806], [0.271, 10.094, 5.806], [2.697, 6.058, 6.321], [2.697, 14.129, 6.321], [5.529, 0.083, 6.372], [5.529, 8.155, 6.372], [5.529, 3.96, 6.371], [5.529, 12.032, 6.371], [2.684, 2.023, 6.149], [2.684, 10.094, 6.149], [0.149, 6.058, 6.53], [0.149, 14.13, 6.53], [1.631, 3.757, 7.514], [1.631, 11.828, 7.514], [1.63, 0.295, 7.516], [1.63, 8.366, 7.516], [4.666, 3.684, 8.126], [4.666, 11.755, 8.126], [4.666, 0.357, 8.128], [4.666, 8.428, 8.128], [3.124, 6.056, 8.607], [3.124, 14.128, 8.607], [0.253, 2.021, 9.157], [0.253, 10.093, 9.157], [2.876, 16.142, 9.166], [2.876, 8.07, 9.166], [2.877, 4.042, 9.165], [2.877, 12.114, 9.165], [5.584, 6.056, 9.18], [5.584, 14.127, 9.18], [2.703, 2.02, 9.693], [2.703, 10.092, 9.693], [1.18, 4.453, 10.339], [1.18, 12.525, 10.339], [1.18, 7.654, 10.339], [1.18, 15.725, 10.339], [4.082, 4.481, 10.844], [4.06, 12.519, 10.863], [4.062, 7.669, 10.877], [4.063, 15.709, 10.854], [5.595, 2.012, 11.511], [5.604, 10.087, 11.52], [2.678, 6.029, 11.994], [2.656, 14.14, 11.97], [5.747, 16.13, 12.022], [5.78, 8.05, 12.008], [5.765, 4.045, 12.017], [5.765, 12.126, 12.001], [3.122, 2.007, 12.087], [3.146, 10.079, 12.055], [0.202, 6.055, 12.566], [0.191, 14.12, 12.542], [1.777, 3.68, 13.068], [1.736, 11.69, 13.14], [1.704, 0.36, 13.148], [1.757, 8.473, 13.162], [4.535, 3.629, 13.68], [4.606, 11.785, 13.712], [4.521, 0.347, 13.716], [4.633, 8.418, 13.731], [3.101, 6.065, 14.406], [3.037, 14.119, 14.369], [5.943, 2.023, 14.814], [5.996, 10.102, 14.769], [2.744, -0.009, 14.868], [2.863, 8.118, 14.859], [2.796, 4.015, 14.841], [2.819, 12.092, 14.813], [5.605, 6.122, 14.89], [5.543, 14.093, 14.859], [2.603, 1.997, 15.302], [2.948, 10.12, 15.311], [0.921, 4.229, 15.575], [1.012, 12.252, 15.828], [1.09, 7.981, 15.872], [0.883, 15.885, 15.822], [6.898, 14.824, 17.577], [4.41, 13.65, 17.668], [7.938, 12.604, 17.524], [5.65, 16.908, 17.551], [9.216, 15.807, 17.67], [6.848, 20.188, 17.498], [4.565, 19.109, 17.606], [8.155, 18.013, 17.385], [5.576, 22.251, 17.818], [9.174, 21.214, 17.626], [6.673, 25.414, 17.579], [4.393, 24.322, 17.6], [7.886, 23.278, 17.538], [5.607, 27.688, 17.502], [9.121, 26.517, 17.335], [8.494, 14.187, 19.389], [6.22, 13.128, 19.343], [3.845, 11.983, 19.305], [7.442, 16.414, 19.352], [5.129, 15.28, 19.389], [8.522, 19.566, 19.337], [6.296, 18.513, 19.288], [3.966, 17.458, 19.356], [7.374, 21.714, 19.384], [5.07, 20.616, 19.447], [8.502, 24.993, 19.328], [6.222, 23.891, 19.437], [3.843, 22.823, 19.418], [7.338, 27.09, 19.299], [5.03, 26.04, 19.292], [6.798, 14.736, 21.178], [4.488, 13.66, 21.178], [7.953, 12.584, 21.178], [5.643, 16.888, 21.178], [9.108, 15.812, 21.178], [6.798, 20.117, 21.178], [4.488, 19.041, 21.178], [7.953, 17.964, 21.178], [5.643, 22.269, 21.178], [9.108, 21.193, 21.178], [6.798, 25.498, 21.178], [4.488, 24.422, 21.178], [7.953, 23.345, 21.178], [5.643, 27.65, 21.178], [9.108, 26.574, 21.178], [8.531, 14.198, 22.959], [6.22, 13.122, 22.959], [3.91, 12.045, 22.959], [7.376, 16.35, 22.959], [5.065, 15.274, 22.959], [8.531, 19.579, 22.959], [6.22, 18.502, 22.959], [3.91, 17.426, 22.959], [7.376, 21.731, 22.959], [5.065, 20.655, 22.959], [8.531, 24.96, 22.959], [6.22, 23.883, 22.959], [3.91, 22.807, 22.959], [7.376, 27.112, 22.959], [5.065, 26.036, 22.959]]}, "run_times": ["search of a film's placings with PET-MAD (140 atoms): 164 s on 16 vCPUs (AMD EPYC).", "r²SCAN+rVV10 relaxation of a slab, 5 runs (60 to 140 atoms): 67 to 603 s each on 16 vCPUs (AMD EPYC, Intel Xeon).", "r²SCAN+rVV10 levels of a slab (140 atoms): 169 s on 16 vCPUs (AMD EPYC)."]}